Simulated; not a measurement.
{"formula": "Mg2Sn", "space_group": "Fm-3m", "property": "Raman spectrum", "method": {"name": "harmonic modes at Γ, from force constants, Born charges and Raman tensors by perturbation theory in r²SCAN, with Placzek's formula for a powder's areas at 532 nm and 300 K, off resonance", "program": "The DFT code, with our own scripts for the modes, their symmetries and their areas", "known_error": "In our tests on 40 insulators, half of 110 measured Raman lines were met within 1.4%, and nine in ten within 7%."}, "notes": ["The values leave out spin–orbit coupling.", "The remaining notes are on the crystal's structure and ground state.", "With spin–orbit coupling a gap in r²SCAN is usually too narrow, so it needn't be nearer the real one than the gap without."], "caution": "Some of these results are doubtful; see the notes after them.", "structure": {"cell": {"a": 6.76}, "sites": [["Mg", "8c", 0.25, 0.25, 0.25], ["Sn", "4a", 0, 0, 0]], "relaxed_in": "r²SCAN", "starting_structure": "a measured one from the Crystallography Open Database"}, "values": {"lines_allowed_by_symmetry": 1, "strongest_line_cm-1": 225, "strongest_line_percent_of_area": null, "strongest_line_efficiency_1e-9_per_cm_per_sr": null, "total_efficiency_1e-9_per_cm_per_sr": null, "lines": [{"frequency_cm-1": 225, "symmetry": "T2g", "area_percent_of_strongest": null, "kinetic_energy_and_motion": "Mg 100%"}], "optical_modes_by_where_symmetry_allows_them": {"Raman": "T2g", "infrared": "T1u"}, "mean_electronic_permittivity": 15.19}, "measured": ["The measured highest Raman-active phonon that isn't an LO mode is 221 cm⁻¹, at room temperature, by Raman scattering, on a polycrystal (Yasseri et al., Physica Status Solidi (RRL) – Rapid Research Letters, 2020).", "A measured frequency includes anharmonicity, which a harmonic one leaves out, and a mode that the measurement doesn't see can lie higher.", "Measured: electronic permittivity 15.5.", "Measured: electronic permittivity 16.4 (near-infrared refractive index)."], "ground_state": {"method": "r²SCAN", "program": "dft", "energy_above_hull_meV_per_atom": 0, "magnetic_order": "none"}, "notes_on_the_results": {"notes": ["In r²SCAN the crystal has almost no gap, so any laser would be in resonance. So the lines' areas are unsettled, and nothing that rests on them counts as a value.", "By the unsettled areas, the line of largest area, at 225 cm⁻¹ and of symmetry T2g, has an efficiency of 706 × 10⁻⁹ per cm and steradian.", "With a least direct gap of only 2.01 eV in r²SCAN, the Raman strengths are rough, and in our test a gap of 1.2 eV gave ZnO the wrong strongest line. They grow fast as a gap narrows, so any error in the gap shows in them, and a laser of 2.33 eV that is near the real gap, or above it, gives other strengths, by resonance.", "A separate calculation of its harmonic spectrum, by frozen waves, found no imaginary mode at its own wavevectors.", "The remaining notes are on the crystal's structure and ground state.", "In r²SCAN, a gap as narrow as this crystal's is often half the real one, or less."]}, "run_times": {"this_property": ["r²SCAN DFPT Γ-point phonons, permittivity and Born charges with their ground state (3 atoms, 6×6×6 k-mesh, 9×9×9 k-mesh for the density and further k-points of its own for the field's response): 38 s on 4 vCPUs (AMD EPYC).", "r²SCAN DFPT Raman tensors and χ⁽²⁾ with their ground state (3 atoms, 5×5×5 k-mesh, 12×12×12 k-mesh for the density and further k-points of its own for the field's response): 33 s on 16 vCPUs (AMD EPYC).", "Together these used 11 vCPU-minutes."]}}